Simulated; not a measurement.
{"step": "SiFCH3* → SiCH3* + F*", "face": "tetragonal MoSi₂(112)", "about": "Part of a network of reactions for the thermal atomic layer deposition of MoSi2 on itself. The slab was cut from the crystal at rev-vdW-DF2's lattice (a = 3.215, c = 7.867 Å), and is 8.3 Å thick, with its lowest 57% of atoms held and Si outermost. In rev-vdW-DF2 it had the lowest surface energy of 19 endings of 9 low-index faces that aren't polar, each in its smallest cell, at chemical potentials midway between those of the film's equilibria with its two neighbouring solids. In rev-vdW-DF2's tests of this slab with Cl, CO and an adatom, a finer k-mesh than the energies' moved an energy of adsorption by up to 0.02 eV (1.8%), a wider cell (where the site was the same) by 0.03 eV (2.3%), and more held layers by 0.09 eV (7.4%), where the percentages are of those energies' mean size. Its outer atoms shift off their symmetric places, in patterns that lie within 0.02 eV a cell of one another. The film is taken to be this form of the crystal, though it may grow in another, or be amorphous.", "method": "Plane-wave PAW DFT in our DFT code. rev-vdW-DF2 made the structures and vibrations, from starts that learned potentials proposed, and r²SCAN+rVV10, optB88-vdW and RPBE are single points on those structures. optB88-vdW is close kin to rev-vdW-DF2, so their agreement shows little, and RPBE has no dispersion, so it binds large fragments too weakly. A star marks what is adsorbed. Each fragment is alone in its cell on a clean face, where a film that grows is crowded and rough. Energies are electronic, with no zero-point energy unless they say so. The slab is Mo24Si60, with its lowest 48 atoms held, in a cell of 1.24 nm² by 25 Å, with a dipole correction. Its k-mesh is 2×2 shifted for structures and 3×3 for energies, which are extrapolated from a Gaussian smearing of 0.2 eV. Each energy had a search for lower electronic states. rev-vdW-DF2's also tested for a magnet, and the other methods have spin only where it found one. Wavenumbers are with the slab held still, so by the reduced mass the stretch of a bond to one of its atoms is too low, by up to about half where that atom is much the lighter. Reactants and products are each at their lowest found, and apart, from runs that aren't among those timed here. Atoms count as bonded within 1.22 times the sum of their covalent radii plus 0.1 Å, and hollows of different stacking aren't told apart.", "search": "The learned potential PET-MAD began 18 scans and 40 guesses with the bonds half made, and refined the lowest, which it also tried at 24 other places. Another learned potential climbed from 32 copies of the lowest tops. DFT tried 3 of the lowest paths, and a lower one may exist. Moves between sites and conformers are taken to be faster than the step. One calculator jumped between all these structures, which is the likely cause of any warning on its trajectory's energy.", "known_errors": ["Against 15 barriers of small molecules on Ru, Rh, Ir and NiAl, derived from measurements (three are those of functionals that match molecular beams, one of them RPBE), the mean absolute error was 0.41 eV (46% of the mean size) in rev-vdW-DF2, 0.50 (55%) in r²SCAN+rVV10, 0.35 (39%) in optB88-vdW and 0.16 (18%) in RPBE. On average rev-vdW-DF2 put the 7 from the gas 0.56 eV (77%) too low, the 5 splittings on the surface 0.29 eV (31%) too low and the 3 recombinations 0.28 eV (22%) too high. In rev-vdW-DF2, 29 differences between them of over 0.2 eV (0.87 on average) were 58% off, and 86% had the right sign. So rev-vdW-DF2 missed our pass mark (0.2 eV and 25%, with differences under 50% off and 85% right in sign). RPBE met it. Trends between faces are barely tested. No measured case had a halogen, a precursor or a large ligand, or was on Mo or a silicide.", "A random 162 steps were searched again on PET-MAD alone, about three times as hard and from another seed. In rev-vdW-DF2 its top was over 0.1 eV lower (about 14% of a typical barrier) in 24, and that much higher in 11. Only 10 of the lower ones were converged saddles that lead to the products, and those were at most 0.5 eV lower.", "As a test of the program alone, VASP made r²SCAN+rVV10 single points on the same structures for 1099 steps of smaller fragments without spin. Its barriers differed from our DFT code's by a mean 0.004 eV (0.6% of their mean size), and by at most 0.03."], "outcome": "The top is a saddle that was converged on DFT's forces, with a negative curvature along its mode. DFT relaxations from its two sides gave the structures before and after it. Those could stop at 0.05 eV/Å, so either may be a shelf and no true minimum.", "top_above_the_reactants_eV": {"rev-vdW-DF2": 0.68, "r²SCAN+rVV10": 0.8, "optB88-vdW": 0.71, "RPBE": 0.69, "range": "0.12 eV, 17% of their mean size (0.12 eV without RPBE)"}, "reaction_energy_eV": {"rev-vdW-DF2": -0.31, "r²SCAN+rVV10": -0.38, "optB88-vdW": -0.22, "RPBE": -0.38, "range": "0.16 eV, 50% of their mean size (0.16 eV without RPBE)", "signs": "agree"}, "rates": {"about": "By transition-state theory, at kT/h over the highest in free energy of the top and the two sides, with no tunnelling, diffusion or count of equivalent paths. Where two fragments meet, a constant is per site, and is to be multiplied by both coverages. The adsorbate's atoms vibrate harmonically on a rigid slab, with imaginary modes and those under 50 cm⁻¹ raised to that, which understates the entropy of what is loosely bound.", "°C": [200, 300, 400], "forward": {"rev-vdW-DF2_zero_point_change_to_the_top_eV": -0.03, "rev-vdW-DF2_prefactor_over_the_top_at_300_°C_per_s": "3.0e+12", "log10_rate_constant_per_s": {"rev-vdW-DF2": [5.5, 6.8, 7.6], "r²SCAN+rVV10": [4.2, 5.7, 6.7], "optB88-vdW": [5.2, 6.5, 7.4], "RPBE": [5.4, 6.7, 7.6], "range": [1.3, 1.1, 0.9], "range_without_RPBE": [1.3, 1.1, 0.9]}}, "backward": {"rev-vdW-DF2_zero_point_change_to_the_top_eV": -0.01, "rev-vdW-DF2_prefactor_over_the_top_at_300_°C_per_s": "2.9e+12", "log10_rate_constant_per_s": {"rev-vdW-DF2": [2.0, 3.8, 5.1], "r²SCAN+rVV10": [0.0, 2.1, 3.7], "optB88-vdW": [2.7, 4.4, 5.6], "RPBE": [1.2, 3.2, 4.6], "range": [2.7, 2.3, 1.9], "range_without_RPBE": [2.7, 2.3, 1.9]}}}, "in_rev-vdW-DF2": {"apart": {"SiFCH3*": "Si to 1 Mo and 1 Si", "SiCH3*": "Si to 1 Mo and 4 Si", "F*": "F to 1 Si"}, "along_the_path": {"before": {"eV_against_the_top_on_the_structures_mesh": -0.57, "parting_Si5–F6_Å": 1.64, "bonded": "Si to 1 Mo and 1 Si"}, "top": {"eV_against_the_top_on_the_structures_mesh": 0.0, "parting_Si5–F6_Å": 1.86, "bonded": "Si to 1 Mo and 3 Si; F to 1 Si"}, "after": {"eV_against_the_top_on_the_structures_mesh": -1.14, "parting_Si5–F6_Å": 3.3, "bonded": "Si to 1 Mo and 2 Si; F to 1 Si"}}, "at_the_top": {"bonds_to_the_slab_Å": {"Si5–Si(s)": [2.42, 2.69, 2.88], "Si5–Mo(s)": [2.48], "F6–Si(s)": [2.09]}, "own_bonds_Å": {"C1–H2": 1.1, "C1–H3": 1.1, "C1–H4": 1.1, "C1–Si5": 1.88, "Si5–F6": 1.86}, "bader_charge_e": -0.25, "bader_charges_e": {"C1": -0.71, "H2": 0.03, "H3": 0.03, "H4": 0.03, "Si5": 1.24, "F6": -0.87}, "work_function_eV": {"clean": 4.58, "with_it": 4.41}, "d_band_centre_of_the_bonded_atoms_when_clean_eV": -0.28, "largest_move_of_a_slab_atom_Å": 0.39, "wavenumbers_cm-1": "161i 74 98 173 182 205 251 296 413 688 749 780 1225 1392 1394 2937 3011 3037", "structure_Å": "C1 0.00 0.00 2.64; H2 0.25 1.07 2.66; H3 0.30 -0.45 3.60; H4 -1.09 -0.12 2.53; Si5 0.90 -0.88 1.25; F6 0.42 -2.58 1.85; Mo(s) 0.96 -1.37 -1.18; Si(s) 0.15 1.02 -0.51; Si(s) -0.25 -3.19 -0.03; Si(s) 2.96 -0.03 0.31"}}, "doubts": ["Some of these results are doubtful; see the notes after them."], "notes_on_the_results": {"doubts": ["SiCH3* moves distant atoms of the slab by up to 0.42 Å, so its energy may include a change of the face itself.", "The minimum just after the top lies 0.20 eV below the products apart, so the way back from there is that much higher."]}, "run_times": ["a search for a fragment's poses with the learned potential PET-MAD (90 atoms): 815 s on 16 vCPUs (AMD EPYC).", "a search for a step's saddles with the learned potential PET-MAD (90 atoms): 1,133 s on 16 vCPUs (AMD EPYC).", "rev-vdW-DF2 search for a saddle and its ends in our DFT code, with the learned potential PET-MAD choosing the steps, 2 runs (90 atoms): 385 to 1,079 s each on 16 vCPUs (AMD EPYC).", "rev-vdW-DF2 relaxation of a slab in our DFT code (84 atoms): 23 s on 16 vCPUs (AMD EPYC).", "rev-vdW-DF2 single point on a slab in our DFT code, with a search for lower electronic states, 3 runs (84 to 90 atoms): 16 to 200 s each on 16 vCPUs (AMD EPYC).", "r²SCAN+rVV10 single point on a slab in our DFT code, with a search for lower electronic states, 2 runs (84 to 90 atoms): 92 to 163 s each on 16 vCPUs (AMD EPYC).", "optB88-vdW single point on a slab in our DFT code, with a search for lower electronic states, 2 runs (84 to 90 atoms): 29 to 51 s each on 16 vCPUs (AMD EPYC).", "RPBE single point on a slab in our DFT code, with a search for lower electronic states, 2 runs (84 to 90 atoms): 41 to 46 s each on 16 vCPUs (AMD EPYC).", "searches for saddles and their ends with a learned potential, and not DFT (90 atoms): 40 s on one shared H100.", "rev-vdW-DF2 force constants of an adsorbate by finite differences in our DFT code (90 atoms): 560 s on 16 vCPUs (AMD EPYC)."]}